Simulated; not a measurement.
{"formula": "ZnSiAs2", "space_group": "I-42d", "property": "relaxed structure and ground state", "method": {"name": "r²SCAN", "program": "dft", "in_general": "The crystal is relaxed with density functional theory in a plane-wave PAW code, using r²SCAN, a meta-GGA functional, with spin. DFT starts from a learned potential's guess (PET-MAD or PET-OMat) where that lies near the starting structure, and from the starting structure too where the guess goes far. A few collinear magnetic orders are tried wherever a moment survives, and the relaxation keeps the starting symmetry unless such an order lowers it. All this is at 0 K, for perfectly ordered crystals, without zero-point energy, spin–orbit coupling, a Hubbard U or long-range dispersion forces."}, "structure": {"cell": {"a": 5.606, "c": 10.926}, "sites": [["Zn", "4a", 0, 0, 0], ["Si", "4b", 0, 0, 0.5], ["As", "8d", 0.2628, 0.25, 0.125]], "relaxed_in": "r²SCAN", "starting_structure": "a calculated one from the Materials Project", "before_relaxation": {"space_group": "I-42d", "cell": {"a": 5.607, "c": 10.939}, "sites": [["Zn", "4a", 0, 0, 0], ["Si", "4b", 0, 0, 0.5], ["As", "8d", 0.2628, 0.25, 0.125]]}}, "values": {"volume_Å3_per_atom": 21.46, "density_g_per_cm3": 4.71, "formation_energy_eV_per_atom": -0.279, "cohesive_energy_eV_per_atom": 3.25, "band_gap_eV": 1.43, "least_direct_gap_eV": 1.43, "magnetic_order": "none"}, "notes_on_the_results": {"notes": ["Relaxed ZnSiAs₂: space group I-42d, 8 atoms in the primitive cell, 21.46 Å³ per atom, 4.71 g/cm³", "Neighbours: Zn has 4 As at 2.45 Å [ZnAs₄ tetrahedron]. Si has 4 As at 2.37 Å [SiAs₄ tetrahedron]. As has 2 Si at 2.37 Å and 2 Zn at 2.45 Å. The shortest Zn–Zn distance is 3.91 Å, Zn–Si 3.91 Å and Si–Si 3.91 Å.", "Formation energy: −0.279 eV per atom, from hcp Zn (space group P6_3/mmc), Si (space group Fd-3m) and black As (space group Cmce, not its usual form).", "Magnetism: no moments survive from a start with parallel spins.", "Band gap (r²SCAN): 1.43 eV, direct, at Γ."]}, "run_times": {"this_calculation": ["r²SCAN single point, 2 runs (8 atoms): 8 s (245 k-points) and 21 s (75 k-points, spin-polarised) on 4 vCPUs (AMD EPYC).", "r²SCAN relaxation (8 atoms, 75 k-points, 4 steps): 17 s on 4 vCPUs (AMD EPYC).", "r²SCAN single point with band energies, 2 runs (8 atoms, 75 k-points): 9 s (bands at 21 k-points) and 11 s (bands at 38 k-points) on 4 vCPUs (AMD EPYC).", "Together these used 4.4 vCPU-minutes."]}}